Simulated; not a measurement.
{"formula": "HfPd3Pt4", "space_group": "Immm", "property": "Bader charges", "method": {"name": "r²SCAN, with Bader's analysis of the density", "program": "our DFT code", "known_error": "In our tests on over 100 crystals, our DFT code's and VASP's mean charges of an element differed by 0.01 e in the median, and by about 0.3 e at most, in perchlorates, where our DFT code's match a calculation with all the electrons."}, "notes": ["Sites are numbered by element in the order of the structure's list, and are given only where an element's atoms differ by 0.05 e or more.", "A Bader charge is not an oxidation state: in a salt it's usually smaller, and in an alloy it also counts how the atoms share the space.", "Our own script averages the atoms' charges, and gives any maximum of the density on a bond between two like atoms of a non-metal or metalloid to those atoms.", "Electrons between the atoms, as in an electride, count as an atom's unless the density has a maximum there.", "The values leave out spin–orbit coupling."], "values": {"mean_charges_e": {"Hf": 1.94, "Pd": -0.23, "Pt": -0.31}, "charges_of_unlike_sites_e": {"Pd1": -0.39, "Pd2": -0.15, "Pt1": -0.13, "Pt2": -0.49}, "mean_basin_volumes_Å3": {"Hf": 11.6, "Pd": 15.0, "Pt": 16.9}}, "structure": {"cell": {"a": 3.925, "b": 3.958, "c": 16.009}, "sites": [["Hf", "2a", 0, 0, 0], ["Pd", "2c", 0.5, 0.5, 0], ["Pd", "4j", 0.5, 0, 0.1235], ["Pt", "4i", 0, 0, 0.2538], ["Pt", "4j", 0.5, 0, 0.3773]], "relaxed_in": "r²SCAN", "starting_structure": "a calculated one from the Alexandria database"}, "ground_state": {"method": "r²SCAN", "program": "our DFT code", "energy_above_hull_meV_per_atom": 51, "magnetic_order": "none"}, "run_times": {"this_property": ["Our DFT code, r²SCAN single point with Bader charges (8 atoms, 800 k-points): 74 s on 4 vCPUs (Intel Xeon)."]}}